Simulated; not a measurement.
{"formula": "NbSe2IBr", "space_group": "P-1", "property": "spin–orbit splittings at the band edges", "method": {"name": "r²SCAN with spin–orbit coupling", "program": "dft", "known_error": "In our tests on 11 semiconductors with no atom heavier than tellurium, r²SCAN's split-off energies were typically 5% under the measured ones (in Carrier and Wei, arXiv:cond-mat/0403409), while its gaps are usually too narrow, and its spin splittings have had only one test against measurement (Sakano et al., arXiv:1205.3005)."}, "notes": ["The bands, and so the gap, were made self-consistent with spin–orbit coupling, with no atom moved.", "The crystal has an inversion, which with time reversal keeps every level twofold, so no band's spins are split.", "Coordinates of k are in the reciprocal axes of the conventional cell.", "The remaining notes are on the crystal's structure and ground state.", "The gap in r²SCAN+rVV10 is typically 20 to 30% too narrow, by our tests."], "structure": {"cell": {"a": 6.782, "b": 6.975, "c": 7.712, "alpha": 112.53, "beta": 92.79, "gamma": 119.45}, "sites": [["Nb", "2i", 0.1291, 0.3825, -0.0009], ["Se", "2i", 0.0989, 0.6751, 0.3221], ["Se", "2i", 0.2388, 0.7099, 0.8715], ["I", "2i", 0.201, 0.1683, 0.247], ["Br", "2i", 0.4023, 0.2623, 0.7789]], "relaxed_in": "r²SCAN+rVV10", "starting_structure": "a calculated one, made by putting other elements into a structure from the Materials Project or the Crystallography Open Database and relaxing it with the learned potential PET-OMat"}, "values": {"r²SCAN_gap_without_the_coupling_eV": 1.15, "r²SCAN_gap_with_the_coupling_eV": 1.14, "valence_top_at": "near k = (0.29, −0.37, 0.5)", "conduction_bottom_at": "near k = (0.48, −0.52, 0.38)", "valence_spin_splitting_meV": 0, "valence_spin_splitting_coefficient_α_eV_Å": 0, "conduction_spin_splitting_meV": 0, "conduction_spin_splitting_coefficient_α_eV_Å": 0}, "ground_state": {"method": "r²SCAN+rVV10", "program": "dft", "energy_above_hull_meV_per_atom": 1, "magnetic_order": "none"}, "notes_on_the_results": {"notes": ["Without the coupling, neither edge is a threefold level that lies clear of the other bands, so no split-off energy is given."]}, "run_times": {"this_property": ["r²SCAN single point (10 atoms, 48 k-points): 20 s on 4 vCPUs (Intel Xeon).", "r²SCAN single point (10 atoms, 168 k-points): 17 s on 16 vCPUs (Intel Xeon).", "r²SCAN single point with band energies (10 atoms, 48 k-points, bands at 126 k-points): 13 s on 16 vCPUs (Intel Xeon).", "r²SCAN single point with band energies, 2 runs (10 atoms, 48 k-points): 30 s (bands at 30 k-points) and 36 s (bands at 31 k-points) on 4 vCPUs (Intel Xeon).", "r²SCAN+SOC single point with band energies (10 atoms, 48 k-points, with a search for the band edges over many further k-points): 26 s on 16 vCPUs (Intel Xeon).", "Together these used 21 vCPU-minutes."]}}